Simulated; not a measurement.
{"material": "amorphous Sb₃₃Se₆₇", "nominal_atomic_percent": {"Sb": 33.0, "Se": 67.0}, "how_its_cells_were_made": "A learned potential (a NEP) made 4 melts of about 100 atoms. Molecular dynamics on the forces of r²SCAN+rVV10, by our DFT code at Γ and a low cutoff, cooled them from 1200 to 300 K at 14 K/ps, under 0.3 GPa. The same functional and build, without spin, then relaxed each glass's atoms and volume at 0 K. The load was chosen to bring six trial glasses near their measured densities when a learned potential cooled them. So fast a quench leaves more disorder than a real glass has, and keeps some of its melt's bonds. The composition may really crystallise or unmix.", "cell": "Number 2 of 4. One cell's values scatter about the glass's.", "atoms_in_the_cell": {"Sb": 34, "Se": 69}, "structure": {"method": "A quench on DFT's forces, last relaxed in r²SCAN+rVV10 by our DFT code.", "cubic_cell_side_angstrom": 14.692, "positions_angstrom": {"Sb": [[2.72, 8.01, 4.12], [14.05, 8.38, 6.15], [8.2, 13.73, 2.33], [14.34, 6.6, 2.66], [1.0, 3.86, 0.03], [9.32, 0.69, 8.88], [6.95, 5.42, 14.59], [6.86, 4.58, 10.69], [11.49, 0.38, 4.06], [0.27, 14.27, 13.71], [10.05, 12.31, 13.75], [3.41, 8.7, 13.07], [4.6, 8.61, 7.38], [3.18, 3.4, 10.01], [10.35, 7.56, 9.36], [10.41, 4.54, 13.61], [3.12, 4.04, 3.69], [6.72, 9.97, 0.38], [4.31, 0.15, 7.85], [13.62, 5.34, 11.5], [6.92, 5.04, 7.01], [11.68, 0.8, 11.81], [4.18, 11.91, 5.59], [5.8, 10.77, 11.36], [0.43, 12.46, 5.14], [14.57, 3.32, 8.2], [9.52, 10.5, 6.56], [2.19, 10.8, 1.71], [4.79, 1.86, 0.54], [7.25, 6.51, 3.5], [11.8, 3.91, 2.57], [1.62, 7.31, 9.53], [6.09, 1.38, 4.7], [12.46, 13.78, 7.93]], "Se": [[12.15, 8.42, 12.27], [8.87, 5.69, 1.61], [4.6, 6.73, 5.58], [7.73, 8.16, 9.67], [0.02, 3.04, 10.81], [1.51, 8.76, 0.09], [12.74, 11.12, 6.85], [10.07, 13.75, 10.81], [2.19, 10.15, 11.15], [2.78, 6.17, 2.15], [7.56, 2.27, 11.72], [10.91, 8.26, 14.27], [11.77, 6.35, 3.33], [4.24, 7.26, 9.54], [11.1, 9.76, 10.64], [4.08, 5.03, 13.09], [11.79, 1.66, 8.8], [12.57, 5.04, 7.91], [7.84, 9.83, 12.72], [6.01, 13.36, 11.52], [10.4, 8.04, 6.84], [7.15, 7.79, 7.42], [6.28, 13.43, 5.9], [7.81, 13.48, 14.47], [2.11, 6.09, 12.22], [10.03, 13.83, 6.89], [7.68, 10.21, 4.67], [14.52, 3.92, 2.52], [14.03, 2.0, 14.03], [4.53, 11.02, 14.01], [3.4, 2.71, 12.87], [5.58, 2.79, 9.14], [1.88, 5.04, 7.98], [6.71, 13.41, 9.23], [11.23, 4.32, 11.2], [1.52, 9.13, 7.42], [2.19, 1.19, 9.11], [8.57, 6.16, 12.65], [12.06, 9.81, 0.94], [8.7, 5.12, 5.19], [10.32, 11.3, 1.47], [7.37, 11.06, 9.18], [0.49, 6.21, 5.13], [11.71, 14.27, 14.17], [2.68, 13.23, 3.92], [8.81, 2.46, 13.72], [9.41, 1.29, 2.55], [0.41, 9.75, 3.37], [8.74, 8.67, 3.25], [2.58, 2.11, 1.91], [11.77, 2.83, 4.9], [13.57, 0.31, 2.47], [5.64, 7.55, 0.58], [2.86, 12.7, 7.72], [0.24, 10.75, 12.43], [13.41, 7.16, 8.45], [3.9, 14.19, 14.52], [13.86, 12.69, 2.82], [14.01, 0.06, 6.08], [8.73, 4.6, 8.82], [11.42, 11.0, 4.89], [13.57, 11.92, 10.97], [13.55, 5.4, 14.07], [2.63, 14.58, 12.56], [5.63, 3.75, 3.23], [14.14, 14.32, 11.15], [4.31, 9.76, 2.81], [5.67, 14.56, 2.53], [3.74, 1.58, 5.67]]}}, "density": {"method": "The volume that r²SCAN+rVV10 gave in our DFT code, after its own quench.", "known_error": "It wasn't checked against measurements of glasses with Sb or Te.", "g_per_cm3": 5.02}, "thermal_conductivity": {"method": "Calculated by the harmonic theory of Allen and Feldman, in r²SCAN+rVV10 without spin, by our plane-wave PAW DFT code. That relaxed the cell's atoms again at its volume, to 0.003 eV/Å, and found its force constants by perturbation theory, at 300 eV and Γ. They were interpolated to 4×4×4 wavevectors, with the long-ranged forces of the Born charges. A mode's diffusivity sums its couplings to the others by the heat flux, and we gave that sum's delta function a Gaussian's standard deviation of 0.32 meV, which is four spacings of the lower half of the modes. The modes have Bose–Einstein statistics, and the structure is frozen at every temperature. Anharmonicity, the long free paths of sound waves, any electrons' heat and a film's interfaces are left out.", "known_error": "It usually reads low, and it failed its check on changes. For about 35 chalcogenide glasses and films at room temperature, it gave a median of about 0.75 of the measured value, and 0.6 to 1.15 for eight in ten. Most bulk selenides read about 0.7, as did Ge₂Sb₂Te₅, the best-measured film, while one laboratory's films and two Te-rich glasses mostly read high. It followed the changes among bulk Ge–Ga–Se glasses, but among like tellurides it did worse than assuming none. Other temperatures are unchecked, and many such glasses soften or crystallise below 600 K. Those checks were on cells that learned potentials had cooled, and none has tested cells that DFT cooled.", "at_300_k_w_per_m_k": 0.17, "along_x_y_and_z_at_300_k_w_per_m_k": [0.174, 0.16, 0.175], "by_temperature_w_per_m_k": {"100 K": 0.152, "150 K": 0.162, "200 K": 0.166, "250 K": 0.168, "300 K": 0.17, "400 K": 0.171, "500 K": 0.171, "600 K": 0.172}}, "dielectric_response": {"method": "Perturbation theory in r²SCAN+rVV10 by our DFT code, on one shifted k-point, with the ions' part from the harmonic modes at Γ. One soft mode can dominate that part in a cell.", "known_error": "These weren't checked against measurements, and defect levels in a quenched cell's gap can inflate them. In 99 chalcogenide cells the electronic constant was a median 6% above that of a method in VASP, and the static one 9%. In this cell, the program warned that the k-points may be too few for this response.", "electronic_dielectric_constant": 10.5, "static_dielectric_constant": 26.9, "mean_born_charges_e": {"Sb": 3.26, "Se": -1.61}}, "run_times": ["r²SCAN+rVV10 relaxation, perturbation theory with a field and Allen–Feldman sums in our DFT code (103 atoms): 6,882 s on 16 vCPUs (Intel Xeon)."]}